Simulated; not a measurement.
{"formula": "Sr2CoRhO5", "space_group": "Cmc2_1", "property": "band gap and magnetic moments under pressure", "method": {"name": "r²SCAN+U (U = 2.3 eV on Co), from cells of slightly less and more volume with the shape and atoms relaxed, at 0 K", "program": "dft", "known_error": "In our tests of r²SCAN on nine mostly stiff crystals without moments, the gap's dE/d ln V was on average 1.0 eV from the measured one and its dE/dP 7 meV per GPa, though a soft crystal's error per GPa can be many times that, and those tests say nothing of a magnet's slopes."}, "notes": ["The remaining notes are on the crystal's structure and ground state.", "In our tests on oxides, the gap in r²SCAN with a U missed measured ones by 0.5 eV on average, and was about as often too wide as too narrow.", "r²SCAN+U can choose the wrong magnetic order, or give one to a crystal that really has none."], "structure": {"cell": {"a": 3.314, "b": 13.695, "c": 10.189}, "sites": [["Sr", "4a", 0, 0.1104, 0], ["Sr", "4a", 0, 0.1426, 0.3706], ["Co", "4a", 0, 0.4617, 0.2268], ["Rh", "4a", 0, 0.2086, 0.6589], ["O", "4a", 0, 0.0587, 0.6384], ["O", "4a", 0, 0.2847, 0.0341], ["O", "4a", 0, 0.3158, 0.2834], ["O", "4a", 0, 0.3626, 0.6783], ["O", "4a", 0, 0.5027, 0.3919]], "relaxed_in": "r²SCAN+U (U = 2.3 eV on Co)", "starting_structure": "a calculated one from the Alexandria database"}, "values": {"gap_slope_with_pressure_meV_per_GPa": null, "gap_slope_with_log_volume_eV": null, "least_direct_gap_slope_with_log_volume_eV": null, "log_moment_slope_with_log_volume": null, "hydrostatic_bulk_modulus_GPa": null}, "ground_state": {"method": "r²SCAN+U", "program": "dft", "energy_above_hull_meV_per_atom": 59, "band_gap_eV": 0.91, "magnetic_order": "antiferromagnetic"}, "notes_on_the_results": {"notes": ["Under pressure the cell's shape doesn't follow smoothly, so the numbers that follow may be far off, and don't count as results. With 2% less and more volume (steps of 0.02 in ln V), and the shape and atoms relaxed, in the same magnetic order, the pressure changes by +1.67 and −1.44 GPa, which is a bulk modulus of 78.0 GPa. Each 1% of volume changes a by 0.12%, b by 0.57% and c by 0.31%. The r²SCAN+U gap changes by +24 meV when squeezed and by −10 meV when stretched. Those make no single slope. The squeezed side alone gives a dE/d ln V of −1.22 eV and the stretched side −0.51, and neither counts as a result. The least direct gap changes by +15 meV when squeezed and by −7 meV when stretched. Those make no single slope. The squeezed side alone gives a dE/d ln V of −0.73 eV and the stretched side −0.33, and neither counts as a result. The integral of the spin density's size, which is 0.42 μB per atom, changes by −0.01% when squeezed and by +0.05% when stretched, so d ln m/d ln V is 0.01."]}, "run_times": {"this_property": ["r²SCAN+U relaxation in a fixed cell, 9 runs (36 atoms, 90 k-points, spin-polarised): from 55 s (2 steps) to 5.7 min (4 steps) on 16 vCPUs, summing to 36 min.", "r²SCAN+U single point with band energies, 3 runs (36 atoms, 90 k-points, bands at 38 k-points, spin-polarised): 49 to 72 s each on 16 vCPUs (AMD EPYC), summing to 3.0 min.", "Together these used 10 vCPU-hours."]}}